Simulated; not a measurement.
{"formula": "Mg2CuIn", "space_group": "I4/mmm", "property": "plasma frequency and Fermi velocity", "method": {"name": "r²SCAN", "program": "The DFT code and BoltzTraP2 26.3.1", "known_error": "In our tests on 28 metals, its plasma frequencies missed the measured ones by 13% in the median and were mostly too high, most of all in the magnets Fe and FeSn, at 1.7 and 2.6 times the measured."}, "notes": ["BoltzTraP2 interpolated the bands from 625 irreducible k-points. The sums over the Fermi surface are at 300 K, without spin–orbit coupling. The plasma frequency is Drude's, unscreened. All electrons are taken to have one mean free path λ, which isn't calculated. Correlations that make electrons heavier are left out."], "structure": {"cell": {"a": 4.29, "c": 8.126}, "sites": [["Mg", "4d", 0, 0.5, 0.25], ["Cu", "2a", 0, 0, 0], ["In", "2b", 0, 0, 0.5]], "relaxed_in": "r²SCAN", "starting_structure": "a calculated one from the Alexandria database"}, "values": {"plasma_frequency_eV": 7.66, "rms_fermi_velocity_1e5_m_per_s": 11.7, "resistivity_times_mean_free_path_1e-16_ohm_m2": 10.4, "lowest_plasma_frequency_eV": 7.18, "highest_plasma_frequency_eV": 7.89, "resistivity_times_mean_free_path_along_best_axis_1e-16_ohm_m2": 9.98, "resistivity_times_mean_free_path_along_worst_axis_1e-16_ohm_m2": 11.4}, "ground_state": {"method": "r²SCAN", "program": "dft", "energy_above_hull_meV_per_atom": 97, "magnetic_order": "none"}, "notes_on_the_results": {"notes": ["The plasma frequency is 7.89 eV in the ab plane and 7.18 along c, with a root mean square of 7.66. On their own k-mesh, these sums have 0.30 states per eV and atom at the Fermi level.", "The resistivity times λ is 9.98 × 10⁻¹⁶ Ω m² in the ab plane and 11.4 along c, with a harmonic mean of 10.4."]}, "run_times": {"this_property": ["r²SCAN single point with band energies, 5 runs (4 atoms, 600 k-points): from 8 s (bands at 100 k-points) to 19 s (bands at 625 k-points) on 4 vCPUs (Intel Xeon), summing to 68 s.", "BoltzTraP2, band interpolation and Boltzmann transport, 3 runs (4 atoms, 5 bands): from 11 s (100 irreducible k-points) to 16 s (625 irreducible k-points) on 4 vCPUs (Intel Xeon), summing to 39 s.", "Together these used 7.1 vCPU-minutes."]}}